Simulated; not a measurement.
{"formula": "RbAgTeCl6", "space_group": "P312", "property": "relaxed structure and formation energy", "method": {"name": "r²SCAN+rVV10", "program": "dft"}, "notes": ["A learned potential took the relaxation's first steps, and DFT finished it. No distortion of lower symmetry was looked for, except any that an order of spins or orbitals brings, so the crystal may be unstable against one.", "The values with spin–orbit coupling rest on a further run, with no atom moved. All the others leave it out.", "The hull is built from a list of measured and predicted phases of these elements, in the same method. Most of those were relaxed by a learned potential and then loosely by DFT, which in a few left the potential's cell as it was.", "In our tests the cohesive energies of 22 transition metals missed by 0.4 eV per atom on average, and a compound carries its elements' errors in proportion.", "The formation energy is relative to bcc Rb, fcc Ag, trigonal Te and Cl₂ molecules.", "Our list of phases has no other structure of this formula, so none was compared.", "r²SCAN+rVV10 puts Cu's and Ag's filled d levels too high, so such a compound's gap is typically 1 to 2 eV too narrow, and can close.", "With spin–orbit coupling a gap in r²SCAN+rVV10 is usually too narrow, so it needn't be nearer the real one than the gap without."], "structure": {"cell": {"a": 6.955, "c": 6.806}, "sites": [["Rb", "1a", 0, 0, 0], ["Ag", "1d", "1/3", "2/3", 0.5], ["Te", "1f", "2/3", "1/3", 0.5], ["Cl", "6l", 0.3825, 0.0191, 0.7176]], "relaxed_in": "r²SCAN+rVV10", "before_relaxation": {"source": "a calculated one from the Alexandria database", "space_group": "P312", "cell": {"a": 7.089, "c": 7.131}, "sites": [["Rb", "1a", 0, 0, 0], ["Ag", "1d", "1/3", "2/3", 0.5], ["Te", "1f", "2/3", "1/3", 0.5], ["Cl", "6l", 0.384, 0.0225, 0.7078]]}}, "values": {"formation_energy_eV_per_atom": -1.097, "energy_above_hull_meV_per_atom": 55, "cohesive_energy_eV_per_atom": 2.69, "band_gap_eV": 2.71, "gap_is_direct": false, "least_direct_gap_eV": 2.73, "density_g_per_cm3": 3.11, "volume_Å3_per_atom": 31.68, "magnetic_order": "none", "formation_energy_with_spin_orbit_eV_per_atom": -1.089, "band_gap_with_spin_orbit_eV": 2.34, "least_direct_gap_with_spin_orbit_eV": 2.36, "dimensions_of_bonding": 3, "is_polar": false, "nearest_neighbours_Å": {"Te–Cl": 2.56, "Ag–Cl": 2.74, "Rb–Cl": 3.23}, "neighbours": {"Rb": "6 Cl at 3.23 Å [RbCl₆ octahedron, angles 88 to 95°]", "Ag": "6 Cl at 2.74 Å [AgCl₆ octahedron, angles 78 to 96°]", "Te": "6 Cl at 2.56 Å [TeCl₆ octahedron, angles 85 to 96°]", "Cl": "1 Te at 2.56 Å, 1 Ag at 2.74 Å (Te–Cl–Ag 99°) and 1 Rb at 3.23 Å"}, "lowest_mixture_of_other_formulas": [{"formula": "Rb2TeCl6", "space_group": "Fm-3m", "share_of_atoms": 0.5, "formation_energy_eV_per_atom": -1.558, "structure_is_from": "the Materials Project"}, {"formula": "TeCl4", "space_group": "C2/c", "share_of_atoms": 0.278, "formation_energy_eV_per_atom": -0.803, "structure_is_from": "the Materials Project"}, {"formula": "AgCl", "space_group": "Fm-3m", "share_of_atoms": 0.222, "formation_energy_eV_per_atom": -0.673, "structure_is_from": "the Materials Project"}], "energy_above_that_mixture_meV_per_atom": 55}, "notes_on_the_results": {"notes": ["Through its 6 Cl, Ag shares edges with 3 Te. Through its 6 Cl, Te shares edges with 3 Ag. That count leaves out Rb.", "No moments survive from a start with parallel spins.", "The band gap is indirect, from a point near k = (0, 0, 0.39) to a point near k = (0.33, 0.33, 0.25). The least direct gap lies at a point near k = (0.33, 0.33, 0.22). Here k is in the reciprocal axes of the conventional cell."], "on_the_method": {"known_error": "On compounds with a large volume per atom in our tests, it missed measured formation enthalpies by 0.06 eV per atom and volumes by 1.7% on average. Its competing phases and elements may have used any of our builds. Put on one zero, their energies agreed within 0.13 meV per atom in nine of ten, but about one magnetic run in fifty ended in another state."}}, "run_times": {"relaxation_and_ground_state": ["The learned potential PET-MAD, first guess at the structure, which DFT may not use (9 atoms): 11 s on 4 vCPUs (AMD EPYC).", "r²SCAN+rVV10 single point, 3 runs (9 atoms): from 15 s (3×3×3 k-mesh) to 19 s (4×4×4 k-mesh, spin-polarised) on 4 vCPUs (Intel Xeon), summing to 52 s.", "r²SCAN+rVV10 relaxation (9 atoms, 4×4×4 k-mesh, 6 steps): 27 s on 4 vCPUs (Intel Xeon).", "r²SCAN+rVV10 single point with band energies, 3 runs (9 atoms, 4×4×4 k-mesh): from 13 s (bands at 6 k-points) to 41 s (bands at 35 k-points) on 4 vCPUs (Intel Xeon), summing to 73 s.", "r²SCAN+rVV10+SOC single point with band energies, 2 runs (9 atoms, 3×3×3 k-mesh): 13 s (bands at 11 k-points) and 16 s (with a search for the band edges over many further k-points) on 16 vCPUs (Intel Xeon).", "Together these used 19 vCPU-minutes."]}}